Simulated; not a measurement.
{"title": "Diffusion of Cd through IrAl, by Al vacancies", "series": ["Cd in intermetallic compounds, on a host atom's site", "Guests in IrAl, on the Al site"], "method": "Plane-wave PAW DFT in our DFT code, in a neutral periodic cell of the ideal crystal, of fixed size, at 0 K, with no zero-point energy or spin–orbit coupling. The learned potential PET-OMat-S 1.0 proposed starting structures, and gives none of the values. r²SCAN relaxed them with quicker settings: a 2×2×2 k-mesh, a smearing of 0.2 eV, coarser grids, larger cores for a host's late metals, and plane waves that fade out around 390 eV. r²SCAN's energies are single points at those structures, on a 5×5×5 mesh (interpolated from a coarser one) with that cutoff at 570 eV and a search for lower electronic and magnetic states, and are extrapolated from a smearing of 0.1 eV to none. PBEsol, RPBE and optB86b-vdW gave single points on the coarse mesh, with spin only where r²SCAN has moments and with those structures stretched to each one's own lattice, and take r²SCAN's correction for the mesh.", "search": "The potential found 10 forms and tried 85 paths between them. r²SCAN then made 10 relaxations, screened the saddles that could matter by single points, and made 2 climbing-image elastic bands, from bent starts. No saddle's vibrations were calculated. The search allows one vacancy, within 5.4 Å of the guest, and at most one host atom on a wrong site, so it leaves out clusters of vacancies. This is diffusion through the perfect lattice, while in a real film grain boundaries are often much faster.", "definitions": "The migration barrier is the highest saddle of the lowest path found on which the guest can travel without end, over the defect's lowest form. The pair has to travel as a whole, so the vacancy must also get round the guest, or leave it and come back. A binding energy is positive where the two attract. The activation energies are the highest saddle over the lone guest on its site, with and without the cost of making the vacancy, and hold at low temperature while few guests are paired. But where a vacancy costs less than the binding energy, most guests on these sites are paired in equilibrium, so the one with equilibrium vacancies counts from the pair, and equals the migration barrier. Clusters aren't allowed for. A guest that prefers another sort of site has to pay that difference too. A removed host atom joins its own pure element (face-centred cubic Ir; face-centred cubic Al), so energies for different sites aren't for one equilibrium. A relaxation volume is by how much the defect would swell a free crystal, and directions are on the conventional cell's three axes.", "known_errors": "Against measurements, the main method's activation energies with equilibrium vacancies, taken at a pure element's chemical potential or midway between the two and not at these records' narrower limits, were 51% off on average (2.25 eV, and at worst 101% too high, for Mo in MoSi₂) for 10 cases in TiC, ZrC, NbC, NiAl, MoSi₂, TiSi₂, CoSi₂ and TiN, and 9 were too high. That misses our mark for the values. The other functionals erred alike. The cell's size and the search's limits explain a part. The rest, which wasn't tested, is probably that real samples are off stoichiometry, and diffuse by clusters of defects or along boundaries. So diffusion in a real film may be many decades faster. The barrier wasn't checked apart from the other terms. In tests, a final mesh 1.6 times as dense moved 9 barriers by 0.01 eV on average (0.4% of their size, and 0.03 eV at most), and 21 vacancies' formation energies by 0.03 eV on average (1.4% of their size, and 0.13 eV at most). Cells of twice the size moved 14 barriers by 0.09 eV on average (3.0% of their size, and 0.39 eV at most), and 12 vacancies' formation energies by 0.07 eV on average (2.3% of their size, and 0.29 eV at most). VASP in our DFT code's place moved 7 barriers by 0.01 eV on average (0.3% of their size, and 0.02 eV at most), and 4 vacancies' formation energies by 0.01 eV on average (0.3% of their size, and 0.02 eV at most). The search can miss a lower path or form. Of 53 routes that a test searched again, twice as hard and with other potentials, 4 ended with a saddle or a resting form over 0.1 eV lower, and 2 with one that much higher, by up to 23% of the barrier. Binding energies are less sure in proportion. The denser mesh moved 7 of them by 0.03 eV on average (9% of their size, and 0.06 eV at most), and the larger cells moved 10 by 0.04 eV (10%, and 0.14 eV at most).", "host": {"name": "IrAl", "structure": "CsCl type", "space_group": "Pm-3m (221)", "r²SCAN lattice constants, Å": [2.994, 2.994, 2.994], "r²SCAN bulk modulus, GPa": 250, "supercell": "108 sites, at least 12.7 Å from their images", "formation energy, eV per atom": {"r²SCAN": -1.04, "PBEsol": -0.93, "RPBE": -0.92, "optB86b-vdW": -0.93}, "r²SCAN mean Bader charges, e": {"Ir": -2.33, "Al": 2.33}}, "values": {"migration barrier, eV": {"r²SCAN": 2.36, "PBEsol": 2.31, "RPBE": 2.02, "optB86b-vdW": 2.14}, "vacancy's formation energy, eV": {"against pure Al": {"r²SCAN": 1.37, "PBEsol": 1.52, "RPBE": 1.24, "optB86b-vdW": 1.32}}, "binding energy of the lowest pair, eV": {"r²SCAN": -0.14, "PBEsol": -0.1, "RPBE": -0.1, "optB86b-vdW": -0.09}, "activation energy at a fixed concentration of vacancies, eV": {"r²SCAN": 2.49, "PBEsol": 2.41, "RPBE": 2.11, "optB86b-vdW": 2.23}, "r²SCAN binding energy of a pair 5.19 Å apart, partly with the quicker settings, eV": -0.15, "the path's highest hop that moves the guest": {"in which": "the guest moves 2.82 Å", "its top over the lowest pair, eV": {"r²SCAN": 2.36, "PBEsol": 2.31, "RPBE": 2.02, "optB86b-vdW": 2.14}}, "directions": "That barrier is for travel in all three dimensions.", "agreement": "r²SCAN, PBEsol, RPBE and optB86b-vdW put the migration barrier from 2.02 to 2.36 eV, a spread of 14% of r²SCAN's value."}, "rates": {"about": "Each is log₁₀ of a rate in s⁻¹, as ν exp(−E/kT) with that functional's energy. ν is 3.5 THz, the frequency in a sine-shaped well of the limiting hop's r²SCAN height, length and mass. That leaves out the entropy and the number of equivalent hops, which can add two or more decades, and an error of 0.1 eV is 0.75 decades at 400 °C.", "one pair's passages over the highest saddle": {"100 °C": {"r²SCAN": -19.3, "PBEsol": -18.7, "RPBE": -14.7, "optB86b-vdW": -16.3}, "400 °C": {"r²SCAN": -5.1, "PBEsol": -4.8, "RPBE": -2.6, "optB86b-vdW": -3.5}, "800 °C": {"r²SCAN": 1.5, "PBEsol": 1.7, "RPBE": 3.1, "optB86b-vdW": 2.5}}}, "the lowest form, in r²SCAN": {"form": "The guest is on a site of Al, 0.01 Å from its centre. Empty site: Al (4.2 Å from the guest).", "guest's nearest atoms' distances, Å": {"Ir": [2.67, 2.67, 2.68, 2.68, 2.68, 2.68, 2.69, 2.69], "Al": [2.97, 2.97, 2.99, 2.99, 2.99, 2.99]}, "guest's Bader charge, e": 0.52, "guest's Bader volume, Å³": 12.4, "guest's moment, μB": 0.0, "relaxation volume, Å³": -1.1, "atoms around the guest (x y z from it, Å)": "Ir 1.54 1.55 1.54; Ir 1.54 -1.55 1.54; Ir -1.56 1.54 1.55; Ir 1.55 -1.54 -1.56; Ir -1.56 -1.54 1.55; Ir 1.55 1.54 -1.56; Ir -1.55 -1.55 -1.55; Ir -1.55 1.55 -1.55; Al 0.02 -2.97 0.02; Al 0.02 2.97 0.02; Al 0.06 0.00 2.98; Al 2.99 0.00 0.06; Al -0.01 0.00 -2.99; Al -2.99 0.00 -0.01"}, "the highest saddle, in r²SCAN": {"on a hop in which": "the guest moves 2.82 Å", "guest's nearest atoms' distances, Å": {"Ir": [2.45, 2.45, 2.45, 2.45]}, "guest's Bader charge, e": 0.52, "guest's Bader volume, Å³": 15.0, "guest's moment, μB": 0.0, "relaxation volume, Å³": 7.1, "atoms around the guest (x y z from it, Å)": "Ir 0.00 -1.73 -1.73; Ir 0.00 -1.73 1.73; Ir 0.00 1.74 -1.72; Ir 0.00 1.73 1.73; Al -1.47 0.00 -2.95; Al 1.47 0.00 -2.95; Al 1.47 -2.96 0.00; Al -1.47 -2.96 0.00; Al -1.47 0.00 2.96; Al 1.47 0.00 2.96; Al -1.48 2.97 0.00; Al 1.48 2.97 0.00"}, "path": {"about": "Energies here are r²SCAN's with the quicker settings, over form A, which is the lowest with the final ones. These hops can be repeated without end, and each round advances the guest by 1.73 Å along [1 1 -1] on average.", "forms": {"A": {"energy, eV": 0.0, "form": "The guest is on a site of Al, 0.01 Å from its centre. Empty site: Al (4.2 Å from the guest)."}, "B": {"energy, eV": 0.0, "form": "The guest is on a site of Al, 0.09 Å from its centre. Empty site: Al (2.9 Å from the guest)."}}, "hops": [{"from": "A", "to": "B", "in which": "an atom of Al moves 2.87 Å", "top, eV": 2.27}, {"from": "B", "to": "B", "in which": "the guest moves 2.82 Å", "top, eV": 2.32}, {"from": "B", "to": "A", "in which": "an atom of Al moves 2.87 Å", "top, eV": 2.27}]}, "notes_on_the_results": {"doubts": ["In r²SCAN this ideal crystal would gain by forming vacancies at any chemical potentials, so a real one probably differs from it, and nothing is given for an equilibrium."]}, "run_times": ["r²SCAN relaxation of the perfect supercell, in our DFT code (108 atoms): 48 s on 16 vCPUs (AMD EPYC).", "r²SCAN single points at the full cutoff, on the fine mesh with a search for lower electronic states, and on the coarse mesh, in our DFT code, 6 runs (107 to 108 atoms): 35 to 48 s each on one H100.", "single points in PBEsol, RPBE, optB86b-vdW, in our DFT code, 4 runs (107 to 108 atoms): 10 to 23 s each on one H100.", "relaxations of a reference crystal or molecule in each functional, in our DFT code, 8 runs (1 to 2 atoms): 6 to 29 s each on 8 vCPUs (AMD EPYC, AMD EPYC 9755).", "a search for forms and paths with the learned potential PET-OMat-S 1.0, which only proposes structures (107 atoms): 684 s on 8 vCPUs (AMD EPYC).", "a stretch of the search for the lowest path, which is many r²SCAN relaxations and elastic bands, in our DFT code (107 atoms): 42 s on one H100.", "a search for single sites' forms with the learned potential PET-OMat-S 1.0, which only proposes structures, 2 runs (107 to 108 atoms): 47 to 178 s each on 4 vCPUs (AMD EPYC, Intel Xeon).", "r²SCAN relaxations of one site, in our DFT code, 2 runs (107 to 108 atoms): 59 to 69 s each on 8 vCPUs (AMD EPYC, AMD EPYC 9755)."]}